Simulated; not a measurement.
{"formula": "YIr2PdB", "space_group": "P4/mmm", "property": "Mössbauer parameters", "of": {"nucleus": "193Ir"}, "method": {"name": "r²SCAN", "program": "dft", "known_error": "These runs use's own PAW data, which differ from the ground state's."}, "notes": ["Spin–orbit coupling is left out, which can move the gradients at and beside Ir. In our tests it moved some heavy elements' by next to nothing, and Bi's in Bi₂Se₃ by over half.", "Where the asymmetry is near 1, the signs and Vzz's axis say little."], "structure": {"cell": {"a": 4.187, "c": 4.296}, "sites": [["Y", "1a", 0, 0, 0], ["Ir", "2e", 0, 0.5, 0.5], ["Pd", "1c", 0.5, 0.5, 0], ["B", "1d", 0.5, 0.5, 0.5]], "relaxed_in": "r²SCAN", "starting_structure": "a calculated one from the Alexandria database"}, "values": {"sites": {"Ir": {"isomer_shift_mm_per_s": -0.21, "quadrupole_splitting_mm_per_s": 3.17, "Vzz_1e21_V_per_m2": 18.4, "asymmetry": 0.88, "Vzz_axis": "along c"}}}, "ground_state": {"method": "r²SCAN", "program": "dft", "energy_above_hull_meV_per_atom": 53, "magnetic_order": "none"}, "notes_on_the_results": {"notes": ["The parameters are for atoms at rest. Velocities are for the γ ray of 73 keV. The splitting has the sign of eQVzz, for the ground level's tabulated quadrupole moment Q of +751 mb (Stone, IAEA, INDC(NDS)-0833, 2021).", "By Löwdin's projections in the DFT code, Ir's d orbitals hold 8.04 electrons, and dxy + dx²−y² − (dxz + dyz)/2 − dz² is −0.30, with z along the axis of Vzz. These counts move charge from anions to cations, so they compare only between sites with like neighbours, and to about 0.03 electron. A positive imbalance makes Vzz more positive, but uneven p orbitals, which aren't counted, often outweigh it.", "The isomer shift is against Ir metal, from the density at the nucleus by a straight line that is fitted to the measured shifts of 7 sites. So few sites make the known error itself unsure, and five of them are complex ions, which we calculated in salts of our own choice."]}, "run_times": {"this_property": ["r²SCAN single point with electric field gradients (5 atoms, 5,096 k-points): 32 s on 4 vCPUs (Intel Xeon).", "r²SCAN single point with electric field gradients on a coarser k-mesh as a check (5 atoms, 2,420 k-points): 30 s on 4 vCPUs (Intel Xeon).", "r²SCAN single point (5 atoms, 1,134 k-points): 10 s on 4 vCPUs (AMD EPYC).", "Together these used 4.8 vCPU-minutes."]}}